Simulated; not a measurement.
{"formula": "BaSr2Mn2Si4O14", "space_group": "C2", "property": "surface energy and band edges", "of": {"face": "(1 0 0)", "terminations": ["2 O, with Si at 0.48 Å beneath it as cut", "2 O, with BaMn2 at 0.89 Å beneath it as cut"]}, "method": {"name": "r²SCAN+U (U = 1.7 eV on Mn) on a slab", "program": "dft"}, "notes": ["The cut breaks 7.5 Mn–O (2.14 to 2.31 Å), 5.0 Ba–O (2.67 to 2.86 Å), 2.5 Si–O (1.61 Å) and 2.5 Sr–O (2.44 Å) bonds per nm², besides 2.5 Ba–O (3.43 Å) contacts, for the two new faces together.", "The slab's two sides differ, so its energy and stress are their means, and any pair of numbers is in the order of the terminations.", "With a U, the d or f electrons at a face may have several states, and no other was sought.", "The slab is bare and stoichiometric. A learned potential (PET-OMat) chose its cut.", "The remaining notes are on the crystal's structure and ground state.", "In our tests on oxides, the gap in r²SCAN with a U missed measured ones by 0.5 eV on average, and was about as often too wide as too narrow.", "r²SCAN+U can choose the wrong magnetic order, or give one to a crystal that really has none."], "caution": "Some of these results are doubtful; see the notes after them.", "values": {"mean_surface_energy_J_per_m2": null, "ionisation_energy_eV": null, "electron_affinity_eV": null}, "structure": {"cell": {"a": 14.665, "b": 7.789, "c": 5.165, "beta": 93.33}, "sites": [["Ba", "2a", 0, 0.0032, 0], ["Sr", "4c", 0.2039, 0.3246, 0.9814], ["Mn", "2a", 0, 0.53, 0], ["Mn", "2b", 0, 0.3366, 0.5], ["Si", "4c", 0.1309, 0.6532, 0.462], ["Si", "4c", 0.1742, 0.0303, 0.5141], ["O", "4c", 0.0599, 0.3533, 0.1929], ["O", "4c", 0.0621, 0.7055, 0.221], ["O", "4c", 0.0966, 0.146, 0.6347], ["O", "4c", 0.099, 0.5141, 0.6688], ["O", "4c", 0.1623, 0.8306, 0.6236], ["O", "4c", 0.184, 0.0348, 0.2088], ["O", "4c", 0.2272, 0.5886, 0.3301]], "relaxed_in": "r²SCAN+U (U = 1.7 eV on Mn)", "starting_structure": "a measured one from the Crystallography Open Database", "slab": {"atoms": 69, "thickness_A": 22.0, "surface_cell": {"a": 5.17, "b": 7.79, "gamma": 90.0}}}, "ground_state": {"method": "r²SCAN+U", "program": "dft", "energy_above_hull_meV_per_atom": 0, "magnetic_order": "ferromagnetic", "kind_of_order_is_decided_in_this_method": false}, "notes_on_the_results": {"notes": ["As cut, the slab has an electric field inside, from a polar cut or from charge that passes between its sides, and it wasn't relaxed. Another termination of this face needn't have one. Such a field tilts a slab's levels, and makes its energy depend on its thickness. So its figures are unreliable, and none is given as a value.", "The remaining notes are on the crystal's structure and ground state.", "The magnetic order is undecided, since the lowest states are too close to rank with confidence."], "on_the_method": {"known_error": "None applies, since it gives no value."}}, "run_times": {"this_property": ["The learned potential PET-OMat, first guess at the structure, which DFT may not use (23 atoms): 11 s on 4 vCPUs (AMD EPYC).", "The learned potential PET-OMat, screening and relaxations of candidate slabs, 6 runs: from 85 s (at most 96 atoms, 1 face) to 10 min (at most 96 atoms, 12 faces) on 16 vCPUs, summing to 38 min.", "r²SCAN+U single point, 34 runs (spin-polarised): from 16 s (23 atoms, 48 k-points) to 17 min (115 atoms, 44 k-points, cell with vacuum) on 16 vCPUs (AMD EPYC), summing to 2.8 h.", "r²SCAN+U single point, 6 runs (spin-polarised, cell with vacuum): from 12 min (115 atoms, 44 k-points) to 62 min (138 atoms, 44 k-points) on 32 vCPUs, summing to 2.4 h.", "r²SCAN+U relaxation in a fixed cell, 13 runs (spin-polarised): from 43 s (23 atoms, 56 k-points, 6 steps) to 18 min (115 atoms, 21 k-points, cell with vacuum, 8 steps) on 16 vCPUs (AMD EPYC), summing to 86 min.", "HSE06 single point with band energies (23 atoms, 30 k-points, bands at 3 k-points, spin-polarised): 90 s on 16 vCPUs (AMD EPYC).", "r²SCAN+U single point with band energies (23 atoms, 30 k-points, bands at 1 k-point, spin-polarised): 35 s on 4 vCPUs (AMD EPYC).", "r²SCAN+U single point with band energies, 2 runs (138 atoms, spin-polarised, cell with vacuum): 10 min (9 k-points, bands at 14 k-points) and 14 min (12 k-points, bands at 22 k-points) on 16 vCPUs (AMD EPYC).", "HSE06 single point, 2 runs (spin-polarised, cell with vacuum): 2.1 h (92 atoms, 4 k-points) and 3.0 h (69 atoms, 8 k-points) on 32 vCPUs (AMD EPYC).", "HSE06 single point, unfinished (92 atoms, 8 k-points, spin-polarised, cell with vacuum): 10 h on 32 vCPUs (AMD EPYC).", "Together these used 643 vCPU-hours.", "These runs were for 9 cuts of its faces together."]}}